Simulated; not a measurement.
{"formula": "Sr(PF6)Cl", "space_group": "R3m", "property": "refractive index and optical absorption", "method": {"name": "r²SCAN by independent particles, moved to HSE06's gap, without excitons, local fields, phonons or spin–orbit coupling", "program": "dft", "known_error": "In our tests on 54 crystals with direct gaps over 1.2 eV, it missed the refractive index measured below the gap by 3% on average, while Abbe numbers were about a quarter too high, and absorption near the edge was often only half the measured."}, "notes": ["The onsets rest on HSE06's gap, which is too narrow in such halides, and leave out excitons, which lower a real edge and so take back part of that error. In our tests on five, that gap lay from 1.5 eV under the measured edge of absorption to 0.3 above it.", "The remaining notes are on the crystal's structure and ground state.", "The gap of a halide in r²SCAN is typically 25 to 35% too narrow, by our tests."], "caution": "The crystal's structure or ground state is in some doubt; see the notes after the results.", "structure": {"cell": {"a": 5.149, "c": 18.612}, "sites": [["Sr", "3a", 0, 0, 0], ["P", "3a", 0, 0, 0.1781], ["Cl", "3a", 0, 0, 0.6758], ["F", "9b", 0.1467, 0.8533, 0.1276], ["F", "9b", 0.1857, 0.8143, 0.8953]], "relaxed_in": "r²SCAN", "starting_structure": "a calculated one from the Alexandria database"}, "values": {"refractive_index_at_long_wavelengths": 1.47, "electronic_permittivity": 2.16, "refractive_index_at_589_nm": 1.48, "refractive_index_at_589_nm_by_polarisation": {"across c": 1.49, "along c": 1.46}, "birefringence_at_long_wavelengths": 0.032, "birefringence_at_589_nm": 0.035, "abbe_number": 75, "onset_of_direct_absorption_at_1_per_μm_eV": 7.66, "onset_above_band_gap_eV": 0.67, "onset_of_direct_absorption_at_10_per_μm_eV": 8.26, "direct_absorption_at_589_nm_per_μm": 0, "efficiency_of_an_ideal_solar_cell_0.5_μm_thick_by_direct_absorption_percent": 0.0}, "ground_state": {"method": "r²SCAN", "program": "dft", "energy_above_hull_meV_per_atom": 35, "magnetic_order": "none"}, "notes_on_the_results": {"notes": ["Every transition is moved up by 0.85 eV, which makes the least direct gap 7.02 eV, as in HSE06. The band gap in HSE06 is 6.99 eV, and without phonons nothing is absorbed between the two.", "The transition across r²SCAN's least direct gap, at Γ, is weak: its Kane energy 2|p|²/m is 0.43 eV, as a mean over polarisations (0.00 across c and 1.3 along c). The first transition at that point whose mean Kane energy is 1 eV or more lies 0.70 eV higher.", "Direct absorption that is under 1 per μm, but can still matter in a thick piece, begins at the least direct gap of 7.02 eV.", "Some polarisation reaches 1 per μm at 7.08 eV, and at 7.71 eV all of them do, a spread of 0.63 eV. By axis, it is first reached at 7.71 eV across c and 7.08 eV along c.", "Up to 14 eV, the mean ε₂, smoothed by 0.1 eV, has peaks of 2.2 at 8.8 eV, 2.2 at 10.1 eV, 2.0 at 12.6 eV and 1.4 at 13.8 eV.", "The remaining notes are on the crystal's structure and ground state.", "The crystal's relaxation began in space group Cm with 9 atoms in the primitive cell, and ended within 0.03 Å of the higher symmetry of space group R3m.", "The crystal lies 35 meV per atom above another structure of this formula, one from our own calculations in space group Pnma."]}, "run_times": {"this_property": ["HSE06 single point with band energies (9 atoms, 45 k-points, bands at 5 k-points): 9 s on 16 vCPUs (AMD EPYC).", "r²SCAN single point with independent-particle optics (9 atoms, 128 k-points, 64-point k-mesh for the optics, 69 bands, k·p interpolation between the k-points): 61 s on 4 vCPUs (Intel Xeon).", "r²SCAN single point with independent-particle optics (9 atoms, 128 k-points, 1 k-point for the optics, 26 empty bands): 24 s on 4 vCPUs (Intel Xeon).", "Together these used 8.1 vCPU-minutes."]}}